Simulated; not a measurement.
{"formula": "Ba3In2Ga2Ge4", "space_group": "P-3m1", "property": "plasma frequency and Fermi velocity", "method": {"name": "r²SCAN", "program": "The DFT code and BoltzTraP2 26.3.1", "known_error": "In our tests on 28 metals, its plasma frequencies missed the measured ones by 13% in the median and were mostly too high, most of all in the magnets Fe and FeSn, at 1.7 and 2.6 times the measured."}, "notes": ["BoltzTraP2 interpolated the bands from 1286 irreducible k-points. The sums over the Fermi surface are at 300 K, without spin–orbit coupling. The plasma frequency is Drude's, unscreened. All electrons are taken to have one mean free path λ, which isn't calculated. Correlations that make electrons heavier are left out."], "caution": "The crystal's structure or ground state is in some doubt; see the notes after the results.", "values": {"plasma_frequency_eV": 2.66, "rms_fermi_velocity_1e5_m_per_s": 5.03, "resistivity_times_mean_free_path_1e-16_ohm_m2": 37.3, "lowest_plasma_frequency_eV": 1.48, "highest_plasma_frequency_eV": 3.08, "resistivity_times_mean_free_path_along_best_axis_1e-16_ohm_m2": 28.7, "resistivity_times_mean_free_path_along_worst_axis_1e-16_ohm_m2": 93.5}, "structure": {"cell": {"a": 4.437, "c": 18.219}, "sites": [["Ba", "1a", 0, 0, 0], ["Ba", "2c", 0, 0, 0.2806], ["In", "2d", "1/3", "2/3", 0.4423], ["Ga", "2d", "1/3", "2/3", 0.8718], ["Ge", "2d", "1/3", "2/3", 0.1487], ["Ge", "2d", "1/3", "2/3", 0.6033]], "relaxed_in": "r²SCAN", "starting_structure": "a calculated one from the Alexandria database"}, "ground_state": {"method": "r²SCAN", "program": "dft", "energy_above_hull_meV_per_atom": 39, "magnetic_order": "none"}, "notes_on_the_results": {"notes": ["The plasma frequency is 3.08 eV in the ab plane and 1.48 along c, with a root mean square of 2.66. On their own k-mesh, these sums have 0.30 states per eV and atom at the Fermi level.", "The resistivity times λ is 28.7 × 10⁻¹⁶ Ω m² in the ab plane and 93.5 along c, with a harmonic mean of 37.3.", "The remaining notes are on the crystal's structure and ground state.", "The crystal's relaxation moved far from the starting structure."]}, "run_times": {"this_property": ["r²SCAN single point with band energies, 7 runs (11 atoms, 225 k-points): from 10 s (bands at 38 k-points) to 59 s (bands at 1,286 k-points) on 16 vCPUs, summing to 3.3 min.", "BoltzTraP2, band interpolation and Boltzmann transport, 4 runs (11 atoms, 5 bands): from 2 s (100 irreducible k-points) to 13 s (1,286 irreducible k-points) on 4 vCPUs (AMD EPYC), summing to 24 s.", "Together these used 54 vCPU-minutes."]}}